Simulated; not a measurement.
{"formula": "BaLaGe", "space_group": "P4/nmm", "property": "relaxed structure and formation energy", "method": {"name": "r²SCAN", "program": "dft", "known_error": "On alloys and other crystals with few anions or none in our tests, it missed measured formation enthalpies by 0.05 eV per atom and volumes by 1.5% on average. Its competing phases and elements may have used any of our builds. Put on one zero, their energies agreed within 0.13 meV per atom in nine of ten, but about one magnetic run in fifty ended in another state."}, "notes": ["The hull is built from a list of measured and predicted phases of these elements, in the same method. Most of those were relaxed by a learned potential and then loosely by DFT, which in a few left the potential's cell as it was.", "The states at the Fermi level are averaged over about 0.1 eV.", "The formation energy is relative to bcc Ba, double hcp La and diamond Ge.", "Our list of phases has no other structure of this formula, so none was compared.", "r²SCAN can give a metal moments that are too large, or that the real one lacks, and can choose the wrong order."], "caution": "Some of these results are doubtful; see the notes after them.", "structure": {"origin_choice": 2, "cell": {"a": 4.942, "c": 8.691}, "sites": [["Ba", "2c", 0.25, 0.25, 0.3669], ["La", "2a", 0.75, 0.25, 0], ["Ge", "2c", 0.25, 0.25, 0.764]], "relaxed_in": "r²SCAN", "before_relaxation": {"source": "a calculated one from the Alexandria database", "space_group": "Pmmn", "origin_choice": 2, "cell": {"a": 4.911, "b": 4.947, "c": 8.682}, "sites": [["Ba", "2a", 0.25, 0.25, 0.1334], ["La", "2b", 0.25, 0.75, 0.5203], ["Ge", "2a", 0.25, 0.25, 0.7365]]}}, "values": {"formation_energy_eV_per_atom": -0.661, "energy_above_hull_meV_per_atom": 67, "cohesive_energy_eV_per_atom": 3.94, "band_gap_eV": 0.0, "states_at_fermi_level_per_eV_per_atom": 0.38, "unenhanced_sommerfeld_coefficient_mJ_per_K2_per_mol_of_atoms": 0.91, "density_g_per_cm3": 5.46, "volume_Å3_per_atom": 35.38, "magnetic_order": "antiferromagnetic", "kind_of_order_is_decided_in_this_method": false, "net_moment_μB_per_formula_unit": 0.0, "dimensions_of_bonding": 3, "is_polar": false, "nearest_neighbours_Å": {"La–Ge": 3.21, "Ba–Ge": 3.45}, "neighbours": {"Ba": "5 Ge (1 at 3.45 and 4 at 3.68 Å), 4 La at 4.03 Å and 4 Ba at 4.19 Å", "La": "4 Ge at 3.21 Å, 4 La at 3.49 Å and 4 Ba at 4.03 Å", "Ge": "4 La at 3.21 Å and 5 Ba (1 at 3.45 and 4 at 3.68 Å)"}, "lowest_mixture_of_other_formulas": [{"formula": "La4Ge3", "space_group": "I-43d", "share_of_atoms": 0.583, "formation_energy_eV_per_atom": -0.974, "structure_is_by_analogy": true}, {"formula": "Ba2Ge", "space_group": "Pnma", "share_of_atoms": 0.25, "formation_energy_eV_per_atom": -0.64, "structure_is_from": "the Materials Project"}, {"formula": "Ba", "share_of_atoms": 0.167}], "energy_above_that_mixture_meV_per_atom": 67}, "notes_on_the_results": {"notes": ["DFT reaches this structure both by itself and after a learned potential has taken the relaxation's first steps. No distortion of lower symmetry was looked for, except any that an order of spins or orbitals brings, so the crystal may be unstable against one.", "The crystal's relaxation began in space group Pmmn with 6 atoms in the primitive cell, and ended within 0.03 Å of the higher symmetry of space group P4/nmm.", "The magnetic order is undecided, since the lowest states are too close to rank with confidence."]}, "run_times": {"relaxation_and_ground_state": ["The learned potential PET-MAD, first guess at the structure, which DFT may not use (6 atoms): 18 s on 4 vCPUs (Intel Xeon).", "r²SCAN single point, 8 runs: from 8 s (6 atoms, 192 k-points, light settings) to 23 s (6 atoms, 192 k-points, spin-polarised, light settings) on 4 vCPUs (AMD EPYC), summing to 1.9 min.", "r²SCAN single point, 6 runs (spin-polarised, light settings): from 9 s (12 atoms, 96 k-points) to 15 s (24 atoms, 64 k-points) on 16 vCPUs, summing to 72 s.", "r²SCAN relaxation, 4 runs (spin-polarised): from 14 s (6 atoms, 192 k-points, 6 steps) to 30 s (12 atoms, 112 k-points, 7 steps) on 16 vCPUs (AMD EPYC), summing to 80 s.", "r²SCAN relaxation, 2 runs (6 atoms): 31 s (64 k-points, spin-polarised, 5 steps) and 37 s (192 k-points, 7 steps) on 4 vCPUs (AMD EPYC).", "r²SCAN single point with band energies (12 atoms, 196 k-points, bands at 135 k-points, spin-polarised): 30 s on 16 vCPUs (AMD EPYC).", "Together these used 62 vCPU-minutes."]}}